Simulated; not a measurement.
{"formula": "Sr2ScRh4Sb3", "space_group": "P-4m2", "property": "plasma frequency and Fermi velocity", "method": {"name": "r²SCAN", "program": "The DFT code and BoltzTraP2 26.3.1", "known_error": "In our tests on 28 metals, its plasma frequencies missed the measured ones by 13% in the median and were mostly too high, most of all in the magnets Fe and FeSn, at 1.7 and 2.6 times the measured."}, "notes": ["BoltzTraP2 interpolated the bands from 243 irreducible k-points. The sums over the Fermi surface are at 300 K, without spin–orbit coupling. The plasma frequency is Drude's, unscreened. All electrons are taken to have one mean free path λ, which isn't calculated. Correlations that make electrons heavier are left out."], "values": {"plasma_frequency_eV": 2.73, "rms_fermi_velocity_1e5_m_per_s": 3.85, "resistivity_times_mean_free_path_1e-16_ohm_m2": 27.0, "lowest_plasma_frequency_eV": 2.58, "highest_plasma_frequency_eV": 2.8, "resistivity_times_mean_free_path_along_best_axis_1e-16_ohm_m2": 25.7, "resistivity_times_mean_free_path_along_worst_axis_1e-16_ohm_m2": 30.2}, "structure": {"cell": {"a": 4.396, "c": 11.236}, "sites": [["Sr", "2g", 0, 0.5, 0.2561], ["Sc", "1a", 0, 0, 0], ["Rh", "1c", 0.5, 0.5, 0.5], ["Rh", "1d", 0, 0, 0.5], ["Rh", "2g", 0, 0.5, 0.8632], ["Sb", "1b", 0.5, 0.5, 0], ["Sb", "2g", 0, 0.5, 0.6302]], "relaxed_in": "r²SCAN", "starting_structure": "a calculated one from the Alexandria database"}, "ground_state": {"method": "r²SCAN", "program": "dft", "energy_above_hull_meV_per_atom": 48, "magnetic_order": "none"}, "notes_on_the_results": {"notes": ["The plasma frequency is 2.80 eV in the ab plane and 2.58 along c, with a root mean square of 2.73. On their own k-mesh, these sums have 0.42 states per eV and atom at the Fermi level.", "The resistivity times λ is 25.7 × 10⁻¹⁶ Ω m² in the ab plane and 30.2 along c, with a harmonic mean of 27.0."]}, "run_times": {"this_property": ["r²SCAN single point with band energies (10 atoms, 196 k-points, bands at 50 k-points): 30 s on 4 vCPUs (AMD EPYC).", "r²SCAN single point with band energies, 4 runs (10 atoms, 196 k-points): from 16 s (bands at 105 k-points) to 36 s (bands at 320 k-points) on 16 vCPUs (AMD EPYC), summing to 1.7 min.", "BoltzTraP2, band interpolation and Boltzmann transport, 3 runs (10 atoms): from 3 s (7 bands, 50 irreducible k-points) to 3 s (7 bands, 243 irreducible k-points) on 4 vCPUs (AMD EPYC), summing to 9 s.", "Together these used 30 vCPU-minutes."]}}